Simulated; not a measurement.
{"formula": "Sc2Ti2BiSb", "space_group": "I4mm", "property": "magnetocrystalline anisotropy and orbital moments", "method": {"name": "r²SCAN with spin–orbit coupling, in the projected form, by second variation, summed by tetrahedra, without the spins' canting", "program": "dft", "known_error": "On 20 ferromagnetic metals in our tests, given their measured structures and orders, it had the measured easy direction for 16 and the anisotropy constant within a factor of two for 10, but another order can reverse its sign. r²SCAN has no unique form for spins that can tilt. On 60 random magnets with small cells, in the DFT code but with smearing, older PAW data and coarser k-meshes, the spin–orbit part in its multicollinear form, which we trust less, differed from the projected form's by a median of 21%, and had the other sign for 6."}, "notes": ["In the calculated order, spins are opposed in half of the Ti–Ti pairs at 2.93 Å and in all at 4.14 Å. The real crystal's pattern can be another.", "With so heavy an element, second variation can be a third off a self-consistent result.", "The anisotropy is for 0 K, and includes the dipolar energy. We haven't tested the orbital moments against measurements.", "The remaining notes are on the crystal's structure and ground state.", "r²SCAN can give a metal moments that are too large, or that the real one lacks, and can choose the wrong order."], "caution": "The crystal's structure or ground state is in some doubt; see the notes after the results.", "structure": {"cell": {"a": 4.141, "c": 15.357}, "sites": [["Sc", "2a", 0, 0, 0], ["Sc", "2a", 0, 0, 0.3383], ["Ti", "4b", 0, 0.5, 0.1645], ["Bi", "2a", 0, 0, 0.8041], ["Sb", "2a", 0, 0, 0.5312]], "relaxed_in": "r²SCAN", "starting_structure": "a calculated one from the Open Quantum Materials Database"}, "values": {"anisotropy_constant_MJ_per_m3": 0.16, "anisotropy_energy_meV_per_magnetic_atom": 0.067, "easy_axis": "[1 −1 0]", "hard_axis": "c", "direction_is_clear_of_the_k_point_error": true, "orbital_moments_μB": {"spins along [1 −1 0]": {"Ti": -0.006}, "spins along [110]": {"Ti": -0.023}}}, "ground_state": {"method": "r²SCAN", "program": "dft", "energy_above_hull_meV_per_atom": 47, "magnetic_order": "antiferromagnetic"}, "notes_on_the_results": {"notes": ["Spin–orbit coupling is added to the collinear state by second variation. In r²SCAN the spin moments within atomic spheres are Ti ±1.22 μB.", "The easiest direction is [1 −1 0]. Spins along [110] cost 0.067 meV per magnetic atom more, and along c, the hardest, 0.082. The barrier between the first two is K = 0.164 MJ/m³, to within about 0.006 from the k-points and how they are summed. The order has less symmetry than the crystal, and this is for the domain whose spins are reversed by the shortest step along [1 −1 1] and kept by that along [111].", "In meV per magnetic atom, the energy along [110] less that along [1 −1 0] is made of +0.0375 from spin–orbit coupling in second variation with smearing, +0.0010 from removing the smearing and +0.0288 from the dipolar fields between the atoms (without a sample's shape). Half the change in each element's spin–orbit energy is Sc −0.0053, Ti −0.0328, Bi +0.0886, Sb −0.0174. That splits what two elements cause together equally between them, and would add up to the first part if second order were exact.", "Orbital moments are means over a site's atoms, projected on orthogonalised (Löwdin) atomic orbitals, in second variation, and positive where parallel to the atom's spin.", "The dipolar part is summed over the spin density of the run without spin–orbit coupling. It leaves out each atom's field on itself, taking an atom to be all the points that lie nearest to it. With touching spheres as the atoms, it would be +0.0304 meV per magnetic atom, in place of +0.0288.", "In its projected form, r²SCAN sees the spin density only along the direction that is being tested, so a tilt of the spins away from that direction has no exchange field. Symmetry lets the spins cant when they lie along some of these directions. The projected form leaves out the energy of that canting, which can exceed the whole anisotropy, and reverse its sign.", "The finest k-mesh has 2,400 points. The directions' energies are summed on it by tetrahedra, which have no smearing but converge more slowly with the k-mesh. The density, the spin and orbital moments and the elements' shares have a Gaussian smearing of 0.1 eV. The PAW data and the cutoff, of 396 eV, are the defaults of the DFT code.", "The remaining notes are on the crystal's structure and ground state.", "In its magnetic order, a distortion strains the crystal by up to 0.3%, which is averaged out in the structure that is given."]}, "run_times": {"this_property": ["r²SCAN single point (12 atoms, 300 k-points, spin-polarised): 61 s on 8 vCPUs (Intel Xeon).", "NumPy and SciPy, dipolar sum over the spin density: 6 s on 8 vCPUs (Intel Xeon).", "r²SCAN single point with force-theorem magnetic anisotropy, continued from the converged state (12 atoms, 300 k-points, 2,400-point k-mesh for the non-self-consistent bands, spin-polarised): 9.9 min on 8 vCPUs (Intel Xeon).", "Together these used 88 vCPU-minutes."]}}